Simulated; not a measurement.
{"property": "migration barrier, by several methods", "host": "ZrO2", "host_structure": "monoclinic", "defect": "interstitial H", "charge": -1, "unpaired_electrons": 0, "definition": "The highest point of the lowest path that was found on which the guest can travel without end in at least one direction, counted from the defect's lowest form (a form is a relaxed local minimum), at a fixed charge and spin. As for diffusion in equilibrium, the path needn't pass through that form, though a guest that starts there has to get out of it first. The guest may take a host atom's site while that atom stays beside it (within 3.3 Å for the lowest form, unless the path has a lower one, and about 4.7 Å on the way, or 0.3 Å more in the larger cell). It leaves out the energy to form the defect, and any trapping at others. That path is r²SCAN's, for travel within the (1 0 0) plane. A rough first look in r²SCAN tried the charges +1 and −1. This one was taken as the lowest of those over part of the gap. It needn't be the stable one at a given Fermi level.", "in_every_method": "The structures are r²SCAN's, in fixed supercells on the host's r²SCAN lattice, and the other methods' values are at those. A method shares the doubts of those that it builds on. There is no zero-point, thermal or spin–orbit term, and the two functionals have no added dispersion term. The values are for supercells with no spin polarisation, and a state with opposite moments on two parts of the defect can be lower. A charged cell has a uniform background, and no correction, which would nearly cancel in a barrier.", "check_against_measurements": "The only measured barriers of interstitials in oxides were of H, Li and He in TiO₂, SnO₂ and In₂O₃. The methods agreed far better with each other than with those. The search can miss a lower form or path, which no later method would mend, and a measured barrier can include trapping or be along a harder direction.", "methods": [{"method": "r²SCAN", "program": "dft", "how": "Plane-wave PAW DFT, on the host's r²SCAN lattice, with the supercell fixed and all atoms free. Forms were relaxed from many starts and joined by climbing-image elastic bands, in r²SCAN at 420 eV, in 96 sites with one mean-value k-point. The search then went on from its low forms and hops in 240 sites with the Γ point. In all it took 94 relaxations and 67 bands in r²SCAN. r²SCAN's barrier is from single points on the deciding structures, at 520 eV with one mean-value k-point. Those runs were made earlier, and aren't among the times below.", "known_error": "It missed 5 measured barriers in oxides by 0.42 eV on average (at worst 1.16 too low).", "barrier_eV": 1.49}, {"method": "HSE06", "program": "dft", "how": "r²SCAN's value, plus the change from r²SCAN to HSE06 in self-consistent single points, in 96 sites at 520 eV with one mean-value k-point.", "known_error": "It missed 5 measured barriers in oxides by 0.44 eV on average (at worst 1.17 too low).", "barrier_eV": 1.5}, {"method": "RPA+ on r²SCAN's orbitals", "program": "dft", "how": "r²SCAN's value, plus the change from r²SCAN to exact exchange with random-phase correlation and a local short-range correction, evaluated once on r²SCAN's orbitals. That is for the whole cell of 96 sites at 500 eV, without the cores' correlation, at the one k-point (½, ½, 0).", "known_error": "It missed 5 measured barriers in oxides by 0.47 eV on average (at worst 1.16 too low). Another k-point moved its change by up to 0.24 eV in a test with a small gap, and by 0.03 or less in four others.", "barrier_eV": 1.52, "each_run_with_its_scf": ["29.1 minutes on 32 vCPUs, with 28 GiB", "35.3 minutes on 32 vCPUs, with 28 GiB"]}, {"method": "RPA+ on HSE06's orbitals", "program": "dft", "how": "HSE06's value, plus the change from HSE06 to exact exchange with random-phase correlation and a local short-range correction, evaluated once on HSE06's orbitals. That is for the whole cell of 96 sites at 500 eV, without the cores' correlation, at the one k-point (½, ½, 0).", "known_error": "It missed 5 measured barriers in oxides by 0.47 eV on average (at worst 1.16 too low). Other k-points moved its change by up to 0.05 eV in five hops in Si and Ge.", "barrier_eV": 1.53, "each_run_with_its_scf": ["31.1 minutes on 32 vCPUs, with 40 GiB", "63.7 minutes on 32 vCPUs, with 40 GiB"]}, {"method": "CCSD(T) embedded in RPA+", "program": "dft", "how": "The value in RPA+ on HSE06's orbitals, plus the change when coupled cluster with singles, doubles and perturbative triples replaces it for 74 electrons on and around 1 H, 3 Zr and 6 O, in the same cell and at the same k-point. It keeps about 8 to 11 virtual natural orbitals for each occupied one, with an MP2 correction for more. The rest of the crystal stays in RPA+.", "known_error": "It missed 5 measured barriers in oxides by 0.46 eV on average (at worst 1.13 too low). A larger region or more virtual orbitals moved it by up to 0.03 eV in five simple closed-shell hops.", "barrier_eV": 1.55, "each_run_with_its_scf_and_rpa": ["101.8 minutes on 32 vCPUs, with 40 GiB", "102.8 minutes on 32 vCPUs, with 40 GiB"]}], "warnings_in_those_runs": {"correlation_precision": "With these settings, the correlated method runs partly below double precision."}, "structures": {"about": "r²SCAN's places in the smaller cell, in Å, of the atoms near the change, at the minimum and then at the saddle, where like atoms are paired by nearness. The saddle needn't lie beside the minimum, so the arrows needn't show a single hop, and an atom's periodic image may be nearer to the guest than the place that is shown. A star marks CCSD(T)'s region.", "unit_cell_ang": [[5.154, 0.0, 0.0], [0.0, 5.226, 0.0], [-0.872, 0.0, 5.259]], "supercell_ang": [[-1.744, 0.0, 10.518], [9.436, 0.0, 5.259], [-0.872, 10.451, 5.259]], "atoms": ["H* 0.00 0.00 0.00 → 1.69 -1.42 0.20", "Zr* 2.42 -2.54 1.64 → 2.31 -2.49 1.59", "Zr* -0.03 -1.94 -0.51 → 0.05 -2.05 -0.46", "O* 1.35 -0.76 -1.50 → 1.05 -0.44 -1.36", "Zr* -0.50 0.10 1.93 → -0.55 0.10 2.09", "O* 0.61 -1.59 1.47 → 0.34 -1.70 1.71", "O* 3.52 -0.96 0.40 → 3.67 -0.89 0.40", "O* 1.67 -3.17 -0.26 → 1.50 -3.50 -0.18", "O* -1.86 -1.03 0.45 → -1.65 -0.93 0.40", "O* -1.25 1.68 0.65 → -1.16 1.58 0.63", "Zr -2.26 0.53 -0.98 → -2.28 0.52 -1.02", "Zr 2.87 0.53 -1.04 → 2.86 0.54 -1.01", "O 1.66 2.03 -0.32 → 1.68 2.07 -0.32", "O -1.17 -0.98 -2.20 → -1.21 -1.01 -2.23", "O -0.69 1.66 -1.99 → -0.73 1.68 -2.01", "O 1.24 1.17 2.27 → 1.25 1.11 2.28", "O 3.09 -1.03 3.02 → 3.05 -1.04 3.02", "O 4.01 -3.64 0.64 → 3.97 -3.62 0.64", "Zr -0.07 3.15 -0.58 → -0.06 3.15 -0.59", "Zr 0.41 0.08 -3.23 → 0.37 0.10 -3.24"]}, "run_times": ["r²SCAN single point, in the DFT code, 2 runs (97 atoms): 10 to 12 s each on 16 vCPUs (AMD EPYC).", "HSE06 single point, in the DFT code, 2 runs (97 atoms): 63 to 69 s each on 16 vCPUs (AMD EPYC).", "RPA+ single point on r²SCAN's orbitals, in the DFT code, 2 runs (97 atoms): 1,745 to 2,118 s each on 32 vCPUs (AMD EPYC).", "RPA+ single point on HSE06's orbitals, in the DFT code, 2 runs (97 atoms): 1,865 to 3,823 s each on 32 vCPUs (AMD EPYC, Intel Xeon).", "CCSD(T) within RPA+ single point on HSE06's orbitals, in the DFT code, 2 runs (97 atoms): 6,112 to 6,172 s each on 32 vCPUs (AMD EPYC)."]}